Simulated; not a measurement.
{"step": "AlH3F* → AlH2F* + H*", "face": "Al₃Ta(110)", "about": "Part of a network of reactions for the thermal atomic layer deposition of Al3Ta on itself. The slab was cut from the crystal at rev-vdW-DF2's lattice (a = 3.846, c = 8.550 Å), and is 8.1 Å thick, with its lowest 57% of atoms held and Al outermost. In rev-vdW-DF2 it had the lowest surface energy of 23 endings of 9 low-index faces that aren't polar, each in its smallest cell, at chemical potentials midway between those of the film's equilibria with its two neighbouring solids. In rev-vdW-DF2's tests of this slab with Cl, CO and an adatom, a finer k-mesh than the energies' moved an energy of adsorption by up to 0.01 eV (0.7%), a wider cell (where the site was the same) by 0.01 eV (0.6%), and more held layers by 0.04 eV (2.3%), where the percentages are of those energies' mean size.", "method": "Plane-wave PAW DFT in our DFT code. rev-vdW-DF2 made the structures and vibrations, from starts that learned potentials proposed, and r²SCAN+rVV10, optB88-vdW and RPBE are single points on those structures. optB88-vdW is close kin to rev-vdW-DF2, so their agreement shows little, and RPBE has no dispersion, so it binds large fragments too weakly. A star marks what is adsorbed. Each fragment is alone in its cell on a clean face, where a film that grows is crowded and rough. Energies are electronic, with no zero-point energy unless they say so. The slab is Al66Ta18, with its lowest 48 atoms held, in a cell of 1.40 nm² by 25 Å, with a dipole correction. Its k-mesh is 2×2 shifted for structures and 3×3 for energies, which are extrapolated from a Gaussian smearing of 0.2 eV. Each energy had a search for lower electronic states. rev-vdW-DF2's also tested for a magnet, and the other methods have spin only where it found one. Wavenumbers are with the slab held still, so by the reduced mass the stretch of a bond to one of its atoms is too low, by up to about half where that atom is much the lighter. Reactants and products are each at their lowest found, and apart, from runs that aren't among those timed here. Atoms count as bonded within 1.22 times the sum of their covalent radii plus 0.1 Å, and hollows of different stacking aren't told apart.", "search": "The learned potential PET-MAD began 18 scans and 40 guesses with the bonds half made, and refined the lowest, which it also tried at 24 other places. Another learned potential climbed from 32 copies of the lowest tops. DFT tried 3 of the lowest paths, and a lower one may exist. Moves between sites and conformers are taken to be faster than the step. One calculator jumped between all these structures, which is the likely cause of any warning on its trajectory's energy.", "known_errors": ["Against 15 barriers of small molecules on Ru, Rh, Ir and NiAl, derived from measurements (three are those of functionals that match molecular beams, one of them RPBE), the mean absolute error was 0.41 eV (46% of the mean size) in rev-vdW-DF2, 0.50 (55%) in r²SCAN+rVV10, 0.35 (39%) in optB88-vdW and 0.16 (18%) in RPBE. On average rev-vdW-DF2 put the 7 from the gas 0.56 eV (77%) too low, the 5 splittings on the surface 0.29 eV (31%) too low and the 3 recombinations 0.28 eV (22%) too high. In rev-vdW-DF2, 29 differences between them of over 0.2 eV (0.87 on average) were 58% off, and 86% had the right sign. So rev-vdW-DF2 missed our pass mark (0.2 eV and 25%, with differences under 50% off and 85% right in sign). RPBE met it. Trends between faces are barely tested. No measured case had a halogen, a precursor or a large ligand, or was on Mo or a silicide.", "In all 26 whole reactions that were checked against tabulated enthalpies (of metal halides, carbonyls and RuO₄), all four methods put the way from the gaseous precursor to the film too far uphill, by a mean 1.6 to 1.9 eV a molecule (47% to 57% of the mean size). Their spread doesn't show this error, and how it's shared among the steps is unknown.", "A random 162 steps were searched again on PET-MAD alone, about three times as hard and from another seed. In rev-vdW-DF2 its top was over 0.1 eV lower (about 14% of a typical barrier) in 24, and that much higher in 11. Only 10 of the lower ones were converged saddles that lead to the products, and those were at most 0.5 eV lower.", "As a test of the program alone, VASP made r²SCAN+rVV10 single points on the same structures for 1099 steps of smaller fragments without spin. Its barriers differed from our DFT code's by a mean 0.004 eV (0.6% of their mean size), and by at most 0.03."], "outcome": "On the lowest proposed path DFT couldn't converge this step's saddle, so the barrier is only an estimate, which may be too high or too low. The top is no stationary point: DFT relaxed it with its reacting coordinates held where PET-MAD's path was highest, and with springs on any other bond within the adsorbate that was about to part. ", "reaction_energy_eV": {"rev-vdW-DF2": 0.07, "r²SCAN+rVV10": 0.1, "optB88-vdW": 0.05, "RPBE": 0.04, "range": "0.06 eV, of values near zero (0.05 eV without RPBE)", "signs": "agree"}, "in_rev-vdW-DF2": {"apart": {"AlH3F*": "Al to 4 Al and 1 Ta; F to 1 Al; H to 1 Al (×3)", "AlH2F*": "Al to 3 Al and 1 Ta; F to 1 Al; H to 1 Al", "H*": "H to 2 Al"}, "at_the_top": {"bonds_to_the_slab_Å": {"Al1–Al(s)": [2.67, 2.91, 2.96], "Al1–Ta(s)": [2.81], "F2–Al(s)": [1.86], "H3–Al(s)": [1.77], "H5–Al(s)": [1.64]}, "own_bonds_Å": {"Al1–F2": 1.91, "Al1–H3": 1.78, "Al1–H4": 1.59}, "bader_charge_e": -1.5, "bader_charges_e": {"Al1": 1.73, "F2": -0.97, "H3": -0.84, "H4": -0.69, "H5": -0.73}, "work_function_eV": {"clean": 4.01, "with_it": 4.49}, "d_band_centre_of_the_bonded_atoms_when_clean_eV": 0.47, "largest_move_of_a_slab_atom_Å": 0.16, "wavenumbers_cm-1": "91 121 190 201 268 333 399 438 530 658 710 1176 1248 1638 1857", "structure_Å": "Al1 0.00 0.00 1.53; F2 -1.12 1.51 1.82; H3 -1.19 -1.30 1.78; H4 0.94 0.08 2.81; H5 0.98 -2.15 1.64; Ta(s) 0.24 0.15 -1.27; Al(s) 1.63 -2.04 0.14; Al(s) -1.17 2.25 0.11; Al(s) -1.17 -1.96 0.14"}}, "notes": ["In rev-vdW-DF2, r²SCAN+rVV10, optB88-vdW, RPBE the top lies below the reactants or the products, so the barrier is only the rise to the higher of those."], "run_times": ["a search for a fragment's poses with the learned potential PET-MAD (89 atoms): 222 s on 16 vCPUs (Intel Xeon).", "a search for a step's saddles with the learned potential PET-MAD (89 atoms): 629 s on 16 vCPUs (AMD EPYC).", "rev-vdW-DF2 search for a saddle and its ends in our DFT code, with the learned potential PET-MAD choosing the steps, 2 runs (89 atoms): 295 to 1,626 s each on 16 vCPUs (AMD EPYC).", "rev-vdW-DF2 relaxation of a slab in our DFT code (84 atoms): 35 s on 16 vCPUs (AMD EPYC).", "rev-vdW-DF2 single point on a slab in our DFT code, with a search for lower electronic states, 3 runs (84 to 89 atoms): 18 to 240 s each on 16 vCPUs (AMD EPYC).", "r²SCAN+rVV10 single point on a slab in our DFT code, with a search for lower electronic states, 2 runs (84 to 89 atoms): 126 to 353 s each on 16 vCPUs (AMD EPYC, Intel Xeon).", "optB88-vdW single point on a slab in our DFT code, with a search for lower electronic states, 2 runs (84 to 89 atoms): 29 to 68 s each on 16 vCPUs (AMD EPYC, Intel Xeon).", "RPBE single point on a slab in our DFT code, with a search for lower electronic states, 2 runs (84 to 89 atoms): 28 to 54 s each on 16 vCPUs (AMD EPYC, Intel Xeon).", "searches for saddles and their ends with a learned potential, and not DFT (89 atoms): 27 s on one shared H100.", "rev-vdW-DF2 force constants of an adsorbate by finite differences in our DFT code (89 atoms): 552 s on 16 vCPUs (Intel Xeon)."]}